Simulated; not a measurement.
{"film": "amorphous In–Ga–Zn oxide (In:Ga:Zn = 1:4:1)", "defect": "an oxygen vacancy", "method": "Plane-wave PAW DFT in VASP 6.6.1, with the potentials In_d, Ga_d_GW, Zn, O and H, at 450 eV, in a periodic amorphous cell of about 72 metal atoms, made self-consistent at the one k-point (¼, ¼, ¼). Each run begins with a rough one in PBEsol, which in a charged cell gives a BRMIX warning, as it starts from neutral atoms. Every run is a single point at a structure that r²SCAN relaxed in our DFT code, in a cell that a learned potential had quenched. A defect's structure is a minimum from a search about one site. It needn't be the lowest there, nor its charge the stable one. The cell has one defect for about 100 O, and a uniform background cancels any charge. Its O are matched to the perfect film's by the least movement, which also names any vacant site, and a distance from the defect is from the nearest of that site and its H. r²SCAN and LAK are meta-GGAs, and HSE06 is a screened hybrid. A shift is a core electron's binding energy, as XPS sees it, less its element's mean in the perfect cell. An initial-state shift has no hole, and is that of the depth of r²SCAN's 1s level, for the metals too. A shift with the hole comes from the cost in total energy of taking an electron from one atom's O 1s, In 3d, Ga 2p or Zn 2p shell and out of the cell, while the valence electrons relax, without spin, and the atoms and the other core electrons are held. That cost less the 1s level's depth is set against its mean over eight O, or two atoms of that metal, drawn at random from the perfect cell, and the difference is added to the initial-state shift. A defect's cell is aligned with the perfect one on the levels of the half of the atoms that lie furthest from the defect. The atoms described are any hydroxyl's O, the nearest metal to any H on metal and, where electrons are trapped, the nearby metal or pair of metals whose spheres gain most s electrons in r²SCAN. Beside an H, those must also match the metals that hold the electrons in our DFT code. If that leaves no O or no metal, the most changed one is added, which is that within 4 Å whose 1s level the defect moves most, up or down. In, Ga and Zn count as bonded to O within 2.65, 2.35 and 2.5 Å, and to H within 2.45, 2.2 and 2.25, and H to O within 1.3.", "film's_making": "The film is modelled by 8 cubic, periodic and stoichiometric cells of 174 atoms, with no surface and no hydrogen of their own. A learned potential cooled each from a melt, at 10 K/ps from 1,900 to 700 K, at no pressure. r²SCAN relaxed the cells to zero pressure, though a cube keeps a shear stress of about 1 GPa, and aged them: it put a vacancy (neutral, and +2) or a proton at each O, or a hydride beside each metal atom, relaxed, undid that and relaxed again, and kept any form that was over 0.04 eV lower with no O–O or metal–metal bond. A wider search can still find lower ones. A sputtered or ALD film isn't made so, and its structure may differ.", "known_errors": "An initial-state shift can have the wrong sign beside a defect: in our first 450 or so defects, r²SCAN's hole added 0.4 to 1.0 eV at a hydroxyl, and took 0.3 to 1.0 eV from a metal with trapped electrons, 0.2 ± 0.1 from a hydride's metal and 0.1 ± 0.2 from an O beside a vacancy. Beside a charged defect that was alone, with no free carriers, the shifts would be roughly 0.2 eV higher for each positive charge and lower for each negative one, which can be 100% of them, and that isn't added. The few drawn atoms leave the zero of the shifts with a hole unsure by about 0.04 eV, or 8% of a shift of 0.5 eV. In five defects' cells, a cutoff of 600 eV or four k-points moved r²SCAN's shifts by at most 0.01 eV, or 2% of their mean size. Between gases, such shifts were within about 5% of those of PySCF with all electrons, though each metal had only two or three gases. No larger cell was tried, and no second code has repeated a film.", "lab_check": "Against hydroxyls' measured O 1s shifts in eight crystalline hydroxides and oxyhydroxides, r²SCAN's were 14% (0.16 eV) off on average, mostly too small, which passes our bar of 25%. LAK's and HSE06's were 12% off. In amorphous InGaZnO₄, ZnGa₂O₄ and ZnAl₂O₄, seven separations of O 1s from a metal's line, less the same in that metal's own oxide, were 92% (0.23 eV) off in r²SCAN, which misses that bar, though the sources themselves scatter by 0.1 to 0.3 eV. The shifts of metal–metal bonds in GaSe and InSe had the right sign and were 33% too small, but are too few for a test. No shift at a vacancy or a hydride was checked.", "series": "XPS shifts: oxygen vacancies in amorphous In–Ga–Zn oxide (In:Ga:Zn = 1:4:1)", "cell": {"name": "cell 7, site 161", "atoms_with_no_defect": "In12 Ga48 Zn12 O102", "side_Å": 12.89, "film's_density_g/cm³": 5.53}, "charge": "+2", "metals_about_the_vacant_site_in_the_perfect_film": "InGa3", "atoms_within_4_Å_of_the_defect_or_described_below,_by_their_numbers_in_this_cell,_xyz_in_Å": "the vacant site: 0.00 0.00 0.00; O 157: -1.23 -0.51 1.40; O 152: -0.61 1.75 -0.73; Ga 35: -1.82 0.92 0.34; Ga 12: -0.27 -1.99 0.97; Ga 50: 2.33 -0.06 0.27; O 138: 1.50 -1.49 1.15; O 165: 1.95 -0.50 -1.50; In 10: 0.61 1.05 -2.21; O 159: -0.74 -2.50 -0.82; O 93: 2.10 1.71 0.78; O 119: -2.86 -0.39 -0.76; Ga 43: -1.95 -1.54 -1.89; O 162: -0.93 -0.47 -2.96; Zn 62: -0.20 3.58 -0.10; Ga 55: 1.39 2.16 2.52; O 136: -2.48 1.75 1.99; O 124: -0.18 3.17 1.77; Zn 61: -2.33 -0.01 2.92; O 85: 2.40 2.19 -2.07; O 102: -3.27 2.11 -0.39", "about_this_form": ["The film doesn't go back once this defect is undone, so its changes include a lasting rearrangement."], "atoms": [{"line": "O 1s of atom 138", "is": "the most changed O within 4 Å", "neighbours_(and_how_many_O_each_metal_has)": "Ga at 1.85 Å (4 O), Ga at 1.87 Å (4 O), Ga at 1.91 Å (5 O)", "from_the_defect_Å": 2.41, "in_the_perfect_film": "Ga at 1.86 Å (5 O), Ga at 1.88 Å (5 O), Ga at 1.91 Å (5 O)", "moved_from_there_Å": 0.19, "initial-state_shift_in_r²SCAN_eV": 0.52, "of_which_the_change_from_the_perfect_film_eV": 0.75, "shift_with_the_hole_eV": {"r²SCAN": 0.7, "LAK": 0.71, "HSE06": 0.72}}, {"line": "Ga 2p of atom 50", "is": "the most changed metal within 4 Å", "neighbours": "O at 1.86, 1.86, 1.86 and 1.87 Å; nearest metal Ga at 2.86 Å", "from_the_defect_Å": 2.34, "in_the_perfect_film": "O at 1.86, 1.90, 1.92, 1.97 and 2.07 Å; nearest metal Ga at 2.85 Å", "moved_from_there_Å": 0.33, "initial-state_shift_in_r²SCAN_eV": 0.49, "of_which_the_change_from_the_perfect_film_eV": 0.36, "shift_with_the_hole_eV": {"r²SCAN": 0.45, "LAK": 0.45, "HSE06": 0.47}}], "other_atoms_within_4_Å": {"columns": "the atom (and its neighbours), its distance from the defect in Å, its initial-state shift in r²SCAN, and the change in that from the perfect film, in eV", "rows": ["O 157 (Ga2Zn, was InGa2Zn) 1.93 0.34 0.41", "O 152 (InGaZn, was InGaZn2) 1.99 0.19 0.18", "Ga 35 (5 O, was 6 O) 2.07 0.34 -0.01", "Ga 12 (4 O, was 5 O) 2.23 0.25 0.34", "O 165 (In2Ga, was In2GaZn) 2.51 0.62 0.27", "In 10 (6 O) 2.52 0.07 -0.07", "O 159 (Ga3) 2.73 0.89 0.58", "O 93 (Ga3) 2.82 0.46 0.12", "O 119 (InGa3, was Ga3) 2.98 0.72 0.56", "Ga 43 (4 O) 3.12 0.37 0.22", "O 162 (InGa2) 3.14 0.06 -0.07", "Zn 62 (4 O) 3.59 0.19 0.20", "Ga 55 (5 O) 3.60 0.33 -0.03", "O 136 (Ga3Zn) 3.63 0.37 0.04", "O 124 (Ga2Zn2) 3.64 -0.32 -0.07", "Zn 61 (4 O) 3.74 0.61 0.33", "O 85 (InGaZn) 3.85 -0.60 -0.26", "O 102 (Ga3Zn) 3.91 0.84 0.44"]}, "initial-state_shifts_in_r²SCAN_of_the_cell's_101_O": {"mean_change_from_the_perfect_film_of_the_12_within_4_Å_eV": 0.25, "greatest_eV": {"here": 0.95, "at_the_same_sites_in_the_perfect_film": 1.22}, "number_over_+0.8_eV": {"here": 5, "at_the_same_sites_in_the_perfect_film": 3}}, "rough_addition_to_the_shifts_beside_the_defect_if_it_were_alone,_with_no_background_or_free_carriers,_as_a_point_charge_in_the_film's_calculated_static_permittivity_eV": 0.44, "mean_seconds_for_one_hole_on_16_vCPUs,_with_the_last_two_starting_from_r²SCAN's_orbitals": {"the start in PBEsol": 326, "r²SCAN": 578, "LAK": 580, "HSE06": 3678}, "run_times": ["r²SCAN ground state, with core levels and field gradients, in VASP, 2 runs (173 to 174 atoms): 877 to 881 s each on 16 vCPUs (AMD EPYC).", "single points with a core hole in r²SCAN, then LAK, then HSE06, in VASP, 2 runs (173 atoms): 4,664 to 5,661 s each on 16 vCPUs (AMD EPYC, Intel Xeon).", "LAK ground state, with core levels and field gradients, in VASP (173 atoms): 701 s on 16 vCPUs (Intel Xeon).", "HSE06 ground state, with core levels and field gradients, in VASP (173 atoms): 2,774 s on 16 vCPUs (Intel Xeon)."]}